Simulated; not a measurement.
{"formula": "BaAlSi4O3N5", "space_group": "Cmc2_1", "property": "effective masses", "method": {"name": "r²SCAN without spin–orbit coupling or phonons, as the bare bands' conductivity masses, averaged over each edge's carriers at 300 K", "program": "The DFT code and BoltzTraP2 26.3.1", "known_error": "We have no test on bands as narrow as its holes', whose masses depend strongly on the functional, and whose real carriers often hop as small polarons, while in our tests the electrons' masses of 12 semiconductors were 8% off HSE06's."}, "notes": ["A carrier's mass is the harmonic mean over directions.", "The distance to the next band is the least at one k-point, among the states within 0.1 eV of the edge.", "Values are capped at 50 mₑ. A heavier mass is only rough, and the interpolation's noise can make it far too light.", "Coordinates of k are in the reciprocal axes of the conventional cell.", "The remaining notes are on the crystal's structure and ground state.", "The gap in r²SCAN is typically 20 to 30% too narrow, by our tests."], "values": {"electron_mass_mₑ": 0.66, "electron_masses_by_direction_mₑ": {"along c": 0.63, "along b": 0.67, "along a": 0.68}, "electron_density_of_states_mass_mₑ": 0.63, "effective_density_of_conduction_states_at_300_K_per_cm3": 1.3e+19, "conduction_bottom_at": "Γ", "distance_to_the_next_conduction_band_eV": 0.94, "hole_mass_mₑ": 7.9, "hole_masses_by_direction_mₑ": {"along c": 3.4, "along a": 14, "along b": "over 50"}, "hole_density_of_states_mass_mₑ": 11, "effective_density_of_valence_states_at_300_K_per_cm3": 8.6e+20, "valence_top_at": "near k = (0.53, 0.02, 0)", "distance_to_the_next_valence_band_eV": 0.03}, "structure": {"cell": {"a": 5.631, "b": 13.701, "c": 9.377}, "sites": [["Ba", "4a", 0, 0.0274, 0], ["Al", "4a", 0, 0.4714, 0.2712], ["Si", "4a", 0, 0.2891, 0.0607], ["Si", "4a", 0, 0.2976, 0.5029], ["Si", "8b", 0.2488, 0.3279, 0.7826], ["O", "4a", 0, 0.4, 0.1165], ["O", "8b", 0.2471, 0.4468, 0.7622], ["N", "4a", 0, 0.1999, 0.3788], ["N", "4a", 0, 0.2908, 0.875], ["N", "4a", 0, 0.4076, 0.4349], ["N", "8b", 0.2484, 0.2235, 0.1139]], "relaxed_in": "r²SCAN", "starting_structure": "a calculated one from the Open Quantum Materials Database"}, "ground_state": {"method": "r²SCAN", "program": "dft", "energy_above_hull_meV_per_atom": 40, "magnetic_order": "none"}, "notes_on_the_results": {"notes": ["Holes, whose edge lies at a point near k = (0.53, 0.02, 0): 3.36 mₑ along c, 14.0 along a and 110 along b, with a harmonic mean of 7.93. Their density-of-states mass, with all bands and valleys, is 10.6 mₑ. At the edge's own wavevector, the next band lies 0.21 eV lower. Among the states within 0.1 eV of the edge, that vertical distance falls to about 0.03 eV."]}, "run_times": {"this_property": ["r²SCAN single point with band energies, 5 runs (28 atoms, 45 k-points): from 18 s (bands at 40 k-points) to 83 s (bands at 320 k-points) on 16 vCPUs (AMD EPYC), summing to 4.2 min.", "r²SCAN single point with band energies (28 atoms, 45 k-points, bands at 1 k-point): 23 s on 4 vCPUs (AMD EPYC).", "BoltzTraP2, band interpolation and Boltzmann transport (28 atoms, 5 bands, 346 irreducible k-points): 5 s on 4 vCPUs (AMD EPYC).", "Together these used 69 vCPU-minutes."]}}